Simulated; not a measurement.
{"formula": "HfF4", "space_group": "C2/c", "property": "Bader charges", "method": {"name": "r²SCAN, with Bader's analysis of the density", "program": "our DFT code", "known_error": "In our tests on over 100 crystals, our DFT code's and VASP's mean charges of an element differed by 0.01 e in the median, and by about 0.3 e at most, in perchlorates, where our DFT code's match a calculation with all the electrons."}, "notes": ["A Bader charge is not an oxidation state: in a salt it's usually smaller, and in an alloy it also counts how the atoms share the space.", "Our own script averages the atoms' charges, and gives any maximum of the density on a bond between two like atoms of a non-metal or metalloid to those atoms.", "The values leave out spin–orbit coupling.", "The remaining notes are on the crystal's structure and ground state.", "A real form can lie above another if it is made at high pressure or temperature. DFT can also misrank two forms, as r²SCAN puts rutile above anatase, and hcp Co above bcc.", "The gap of a halide in r²SCAN is typically 25 to 35% too narrow, by our tests."], "structure": {"cell": {"a": 11.754, "b": 9.912, "c": 7.68, "beta": 126.14}, "sites": [["Hf", "4e", 0, 0.2142, 0.25], ["Hf", "8f", 0.2054, 0.4287, 0.8333], ["F", "4c", 0.25, 0.25, 0], ["F", "4e", 0, 0.6072, 0.25], ["F", "8f", 0.1094, 0.2921, 0.5751], ["F", "8f", 0.1171, 0.0536, 0.4555], ["F", "8f", 0.1183, 0.3796, 0.2826], ["F", "8f", 0.1233, 0.1535, 0.1504], ["F", "8f", 0.212, 0.4706, 0.1063]], "relaxed_in": "r²SCAN", "starting_structure": "a measured one from the Crystallography Open Database"}, "values": {"mean_charges_e": {"Hf": 2.99, "F": -0.75}, "mean_basin_volumes_Å3": {"Hf": 9.2, "F": 12.5}}, "ground_state": {"method": "r²SCAN", "program": "our DFT code", "energy_above_hull_meV_per_atom": 6, "magnetic_order": "none"}, "notes_on_the_results": {"notes": ["The remaining notes are on the crystal's structure and ground state.", "The crystal lies 6 meV per atom above another structure of this formula, one built by analogy with a form of ZrF₄, in space group P4_2/m."]}, "run_times": {"this_property": ["Our DFT code, r²SCAN single point with Bader charges (30 atoms, 120 k-points): 28 s on 16 vCPUs (AMD EPYC)."]}}